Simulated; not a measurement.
{"formula": "Sc3PtGe3", "space_group": "C2/m", "property": "plasma frequency and Fermi velocity", "method": {"name": "r²SCAN", "program": "The DFT code and BoltzTraP2 26.3.1", "known_error": "In our tests on 28 metals, its plasma frequencies missed the measured ones by 13% in the median and were mostly too high, most of all in the magnets Fe and FeSn, at 1.7 and 2.6 times the measured."}, "notes": ["BoltzTraP2 interpolated the bands from 5514 irreducible k-points. The sums over the Fermi surface are at 300 K, without spin–orbit coupling. The plasma frequency is Drude's, unscreened. All electrons are taken to have one mean free path λ, which isn't calculated. Correlations that make electrons heavier are left out."], "values": {"plasma_frequency_eV": 2.65, "rms_fermi_velocity_1e5_m_per_s": 3.45, "resistivity_times_mean_free_path_1e-16_ohm_m2": 25.3, "lowest_plasma_frequency_eV": 2.36, "highest_plasma_frequency_eV": 3.04, "resistivity_times_mean_free_path_along_best_axis_1e-16_ohm_m2": 19.9, "resistivity_times_mean_free_path_along_worst_axis_1e-16_ohm_m2": 30.7}, "structure": {"cell": {"a": 10.073, "b": 4.1, "c": 13.253, "beta": 109.1}, "sites": [["Sc", "4i", 0.0245, 0, 0.3748], ["Sc", "4i", 0.1016, 0, 0.9249], ["Sc", "4i", 0.2343, 0, 0.2257], ["Pt", "4i", 0.2607, 0, 0.6142], ["Ge", "4i", 0.3701, 0, 0.4578], ["Ge", "4i", 0.3751, 0, 0.9254], ["Ge", "4i", 0.4841, 0, 0.773]], "relaxed_in": "r²SCAN", "starting_structure": "a calculated one from the Alexandria database"}, "ground_state": {"method": "r²SCAN", "program": "dft", "energy_above_hull_meV_per_atom": 20, "magnetic_order": "none"}, "notes_on_the_results": {"notes": ["The plasma frequency is 3.04 eV at 17° from a, 2.51 along b and 2.36 at 17° from the normal to the ab plane, with a root mean square of 2.65. On their own k-mesh, these sums have 0.42 states per eV and atom at the Fermi level.", "The resistivity times λ is 19.9 × 10⁻¹⁶ Ω m² at 14° from a, 27.9 along b and 30.7 at 14° from the normal to the ab plane, with a harmonic mean of 25.3."]}, "run_times": {"this_property": ["r²SCAN single point with band energies, 13 runs (14 atoms, 200 k-points): from 15 s (bands at 82 k-points) to 77 s (bands at 1,378 k-points) on 16 vCPUs, summing to 10 min.", "BoltzTraP2, band interpolation and Boltzmann transport, 4 runs (14 atoms): from 4 s (8 bands, 82 irreducible k-points) to 17 s (9 bands, 1,796 irreducible k-points) on 4 vCPUs (AMD EPYC), summing to 29 s.", "BoltzTraP2, band interpolation and Boltzmann transport (14 atoms, 9 bands, 5,514 irreducible k-points): 1.9 min on 32 vCPUs (AMD EPYC).", "Together these used 3.8 vCPU-hours."]}}